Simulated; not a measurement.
{"formula": "AlN", "space_group": "Fm-3m", "property": "point defect", "of": {"defect": "N vacancy"}, "method": {"name": "DD-RSH-CAM supercell at one k-point, with the atoms held where r²SCAN left them after a search in PBEsol, and corrected for its size", "program": "VASP 6.6.1, with our DFT code for the band gap and the permittivities, and pydefect 0.10.1 for the correction", "known_error": "Seven anion vacancies' levels were 0.2 eV from measured ones on average."}, "notes": ["The remaining notes are on the crystal's structure and ground state.", "A real form can lie above another if it is made at high pressure or temperature. DFT can also misrank two forms, as r²SCAN puts rutile above anatase, and hcp Co above bcc.", "The gap in r²SCAN is typically 20 to 30% too narrow, by our tests."], "caution": "Some of these results are doubtful; see the notes after them.", "structure": {"cell": {"a": 4.038}, "sites": [["Al", "4a", 0, 0, 0], ["N", "4b", 0.5, 0.5, 0.5]], "relaxed_in": "r²SCAN", "starting_structure": "a calculated one from the Materials Project"}, "values": {"host_band_gap_eV": 6.78, "stable_charges": null, "transition_levels": [{"charges": "+3/+2", "above_valence_band_eV": 1.15, "below_conduction_band_eV": 5.63}, {"charges": "+2/+1", "above_valence_band_eV": 1.63, "below_conduction_band_eV": 5.14}, {"charges": "+1/0", "above_valence_band_eV": 5.21, "below_conduction_band_eV": 1.56}, {"charges": "0/-1", "above_valence_band_eV": 5.35, "below_conduction_band_eV": 1.43}, {"charges": "-1/-2", "above_valence_band_eV": null, "below_conduction_band_eV": null}, {"charges": "-2/-3", "above_valence_band_eV": null, "below_conduction_band_eV": null}]}, "ground_state": {"method": "r²SCAN", "program": "our DFT code", "energy_above_hull_meV_per_atom": 169, "magnetic_order": "none"}, "notes_on_the_results": {"notes": ["Charges from +3 to −3 were calculated, in a supercell of 78 atoms whose images lie 9.5 Å apart. There, at one mean-value k-point, away from Γ, VASP relaxed 17 defect structures with PBEsol, and then, with r²SCAN, the best at each charge that the defect held. A relaxation stops, often at its first step in the second functional, once it is predicted to gain under 4 meV more in the first or 8 meV in the second, and that gain is counted. One that runs out of steps may have up to 50 meV left. The size correction (after Kumagai and Oba) uses a static permittivity of 17.9.", "VASP then ran DD-RSH-CAM on seven of the defect's structures and on the perfect cell, with the atoms held. Those are the states that were stable in r²SCAN or might become so, and the hybrid hasn't tested any other charge. The valence-band top is the perfect cell's highest level, moved by r²SCAN's step from its k-point to the true top, and the gap of 6.8 eV is DD-RSH-CAM's by our DFT code. DD-RSH-CAM's share of exact exchange falls from 100% at short range to 21% at long range, which is the inverse of the crystal's electronic permittivity, and is half way between at 0.3 Å.", "The study in r²SCAN has these doubts. A separate search, for the crystal's doping limits, found this defect lower, with a formation energy at the valence-band top of 25.28 eV at a charge of −4. So which charges are stable isn't settled, nor is any level or energy that this undercuts. The hybrid ran only on its structures, so a level beside a charge of −2, −3 and −4 isn't settled here either.", "As the Fermi level rises through the gap, the defect's charge seems to go from +3 to +2, then +1, then 0, then −1, then −2, then −3. (+3/+2) lies 1.15 eV above the valence-band top and 5.63 eV below the conduction-band bottom. (+2/+1) lies 1.63 eV above the valence-band top and 5.14 eV below the conduction-band bottom. (+1/0) lies 5.21 eV above the valence-band top and 1.56 eV below the conduction-band bottom. (0/−1) lies 5.35 eV above the valence-band top and 1.43 eV below the conduction-band bottom. (−1/−2) isn't settled, and came out 5.73 eV above the valence-band top and 1.05 eV below the conduction-band bottom. (−2/−3) isn't settled, and came out 5.73 eV above the valence-band top and 1.04 eV below the conduction-band bottom.", "Counting from the valence-band top, the study from r²SCAN's energies, in HSE06's gap of 6.1 eV, has (+3/+2) at 0.74 eV; (+2/+1) at 1.32 eV; (+1/0) at 4.80 eV; (0/−2) at 5.14 eV; (−2/−3) at 5.83 eV. That puts (+3/+2) 5.32 eV, (+2/+1) 4.74 eV, (+1/0) 1.25 eV, (0/−2) 0.91 eV and (−2/−3) 0.23 eV below HSE06's conduction-band bottom. Not all of that study's levels are settled.", "At a charge of +3, its 6 nearest Al (at first 2.02 Å away) move about 0.2 Å outwards. At a charge of +2, with one unpaired electron, its 6 nearest Al (at first 2.02 Å away) move about 0.15 Å outwards. At a charge of +1, its 6 nearest Al (at first 2.02 Å away) move about 0.05 Å outwards. At a charge of 0, with one unpaired electron, its 6 nearest Al (at first 2.02 Å away) move by under 0.05 Å on average. At a charge of −1, its 6 nearest Al (at first 2.02 Å away) move about 0.05 Å inwards.", "The charge 0 is stable by only 0.07 eV, which is within this method's error, so it may not be stable at all.", "The remaining notes are on the crystal's structure and ground state.", "The crystal lies 169 meV per atom above another structure of this formula, a measured one (COD 9008860) in space group P6_3mc."]}, "run_times": {"this_property": ["Our DFT code, r²SCAN DFPT permittivity and Born charges with their ground state (2 atoms, 8×8×8 k-mesh, further k-points of its own for the field's response): 5 s on 4 vCPUs (AMD EPYC).", "Our DFT code, RPA@r²SCAN dielectric matrix at one q-point with its ground state (2 atoms, 3×3×3 k-mesh, 148 empty bands, 150 eV screening cutoff): 1 s on 4 vCPUs (AMD EPYC).", "Our DFT code, DD-RSH-CAM single point (2 atoms, 7×7×7 k-mesh): 4 s on 16 vCPUs (AMD EPYC).", "Our DFT code, DD-RSH-CAM's screened stand-in single point with band energies (2 atoms, 7×7×7 k-mesh, bands at 1 k-point): 5 s on 16 vCPUs (AMD EPYC).", "Our DFT code, r²SCAN single point (2 atoms, 8×8×8 k-mesh): 4 s on 4 vCPUs (Intel Xeon).", "Our DFT code, HSE06 single point with band energies (2 atoms, 7×7×7 k-mesh, bands at 1 k-point): 4 s on 16 vCPUs (AMD EPYC).", "Our DFT code, r²SCAN single point with band energies (2 atoms, 10×10×10 k-mesh, bands at 4 k-points): 2 s on 4 vCPUs (AMD EPYC).", "Our DFT code, r²SCAN DFPT Γ-point phonons, permittivity and Born charges with their ground state (2 atoms, 8×8×8 k-mesh, further k-points of its own for the field's response): 5 s on 4 vCPUs (AMD EPYC).", "pydefect, finite-size charge corrections, 27 runs: 1 to 4 s each on 4 vCPUs, summing to 69 s.", "Its runs, timed or not, include those on the perfect crystal, and the semilocal search for the defect's structures."]}}